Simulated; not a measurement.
{"step": "Al(CH2CHCH2)I* → AlI* + CH2CHCH2*", "face": "CoAl(110)", "about": "Part of a network of reactions for the thermal atomic layer deposition of CoAl on itself. The slab was cut from the crystal at rev-vdW-DF2's lattice (a = 2.839 Å), and is 6.2 Å thick, with its lowest 50% of atoms held and Al and Co outermost. It's the face that NiAl and RhAl have lowest in rev-vdW-DF2, and its surface energy is 5% above that of CoAl's own lowest, (210), at the middle of the film's range of chemical potentials. In rev-vdW-DF2's tests of this slab with Cl, CO and an adatom, a finer k-mesh than the energies' moved an energy of adsorption by up to 0.02 eV (0.8%), a wider cell (where the site was the same) by 0.006 eV (0.3%), and more held layers by 0.04 eV (1.9%), where the percentages are of those energies' mean size. The clean slab has no moment in rev-vdW-DF2, but r²SCAN+rVV10 has a magnetic state that is 41 meV an atom lower, which isn't used.", "method": "Plane-wave PAW DFT in our DFT code. rev-vdW-DF2 made the structures and vibrations, from starts that learned potentials proposed, and r²SCAN+rVV10, optB88-vdW and RPBE are single points on those structures. optB88-vdW is close kin to rev-vdW-DF2, so their agreement shows little, and RPBE has no dispersion, so it binds large fragments too weakly. A star marks what is adsorbed. Each fragment is alone in its cell on a clean face, where a film that grows is crowded and rough. Energies are electronic, with no zero-point energy unless they say so. The slab is Al32Co32, with its lowest 32 atoms held, in a cell of 0.91 nm² by 22.5 Å, with a dipole correction. Its k-mesh is 2×2 shifted for structures and 3×3 shifted for energies, which are extrapolated from a Gaussian smearing of 0.2 eV. Each energy had a search for lower electronic states. rev-vdW-DF2's also tested for a magnet, and the other methods have spin only where it found one. Wavenumbers are with the slab held still, so by the reduced mass the stretch of a bond to one of its atoms is too low, by up to about half where that atom is much the lighter. Reactants and products are each at their lowest found, and apart, from runs that aren't among those timed here. Atoms count as bonded within 1.22 times the sum of their covalent radii plus 0.1 Å, and hollows of different stacking aren't told apart.", "search": "The learned potential PET-MAD began 32 scans, and refined the lowest, which it also tried at 24 other places. Another learned potential climbed from 32 copies of the lowest tops. DFT tried 4 of the lowest paths, and a lower one may exist. Moves between sites and conformers are taken to be faster than the step. One calculator jumped between all these structures, which is the likely cause of any warning on its trajectory's energy.", "known_errors": ["Against 15 barriers of small molecules on Ru, Rh, Ir and NiAl, derived from measurements (three are those of functionals that match molecular beams, one of them RPBE), the mean absolute error was 0.41 eV (46% of the mean size) in rev-vdW-DF2, 0.50 (55%) in r²SCAN+rVV10, 0.35 (39%) in optB88-vdW and 0.16 (18%) in RPBE. On average rev-vdW-DF2 put the 7 from the gas 0.56 eV (77%) too low, the 5 splittings on the surface 0.29 eV (31%) too low and the 3 recombinations 0.28 eV (22%) too high. In rev-vdW-DF2, 29 differences between them of over 0.2 eV (0.87 on average) were 58% off, and 86% had the right sign. So rev-vdW-DF2 missed our pass mark (0.2 eV and 25%, with differences under 50% off and 85% right in sign). RPBE met it. Trends between faces are barely tested. No measured case had a halogen, a precursor or a large ligand, or was on Mo or a silicide.", "In all 26 whole reactions that were checked against tabulated enthalpies (of metal halides, carbonyls and RuO₄), all four methods put the way from the gaseous precursor to the film too far uphill, by a mean 1.6 to 1.9 eV a molecule (47% to 57% of the mean size). Their spread doesn't show this error, and how it's shared among the steps is unknown.", "A random 162 steps were searched again on PET-MAD alone, about three times as hard and from another seed. In rev-vdW-DF2 its top was over 0.1 eV lower (about 14% of a typical barrier) in 24, and that much higher in 11. Only 10 of the lower ones were converged saddles that lead to the products, and those were at most 0.5 eV lower.", "As a test of the program alone, VASP made r²SCAN+rVV10 single points on the same structures for 1099 steps of smaller fragments without spin. Its barriers differed from our DFT code's by a mean 0.004 eV (0.6% of their mean size), and by at most 0.03."], "outcome": "The top is a saddle that was converged on DFT's forces, with a negative curvature along its mode. DFT relaxations from its two sides gave the structures before and after it. Those could stop at 0.05 eV/Å, so either may be a shelf and no true minimum.", "top_above_the_reactants_eV": {"rev-vdW-DF2": 0.29, "r²SCAN+rVV10": 0.37, "optB88-vdW": 0.24, "RPBE": 0.08, "range": "0.29 eV, 118% of their mean size (0.13 eV without RPBE)"}, "reaction_energy_eV": {"rev-vdW-DF2": -0.15, "r²SCAN+rVV10": -0.12, "optB88-vdW": -0.2, "RPBE": -0.42, "range": "0.30 eV, 135% of their mean size (0.08 eV without RPBE)", "signs": "agree"}, "rates": {"about": "By transition-state theory, at kT/h over the highest in free energy of the top and the two sides, with no tunnelling, diffusion or count of equivalent paths. Where two fragments meet, a constant is per site, and is to be multiplied by both coverages. The adsorbate's atoms vibrate harmonically on a rigid slab, with imaginary modes and those under 50 cm⁻¹ raised to that, which understates the entropy of what is loosely bound.", "°C": [200, 300, 400], "forward": {"rev-vdW-DF2_zero_point_change_to_the_top_eV": 0.03, "rev-vdW-DF2_prefactor_over_the_top_at_300_°C_per_s": "1.2e+13", "log10_rate_constant_per_s": {"rev-vdW-DF2": [9.6, 10.3, 10.7], "r²SCAN+rVV10": [8.8, 9.6, 10.1], "optB88-vdW": [10.2, 10.8, 11.1], "RPBE": [11.9, 12.1, 12.3], "range": [3.1, 2.5, 2.2], "range_without_RPBE": [1.4, 1.2, 1.0]}}, "backward": {"rev-vdW-DF2_zero_point_change_to_the_top_eV": -0.01, "rev-vdW-DF2_prefactor_over_the_top_at_300_°C_per_s": "4.7e+12", "log10_rate_constant_per_s": {"rev-vdW-DF2": [8.0, 8.9, 9.4], "r²SCAN+rVV10": [7.5, 8.5, 9.1], "optB88-vdW": [8.1, 8.9, 9.5], "RPBE": [7.4, 8.3, 9.0], "range": [0.7, 0.6, 0.5], "range_without_RPBE": [0.6, 0.4, 0.4]}}}, "in_rev-vdW-DF2": {"apart": {"Al(CH2CHCH2)I*": "Al to 2 Al and 1 Co; C to 1 Co; C to 1 Al and 2 Co; H to 1 Co; I to 1 Co", "AlI*": "Al to 2 Al and 2 Co", "CH2CHCH2*": "C to 1 Co (×3)"}, "along_the_path": {"before": {"eV_against_the_top_on_the_structures_mesh": -0.16, "parting_Al1–C2_Å": 2.46, "bonded": "Al to 2 Al and 2 Co; C to 1 Co (×3)"}, "top": {"eV_against_the_top_on_the_structures_mesh": 0.0, "parting_Al1–C2_Å": 3.43, "bonded": "Al to 2 Al and 1 Co; C to 1 Co (×3)"}, "after": {"eV_against_the_top_on_the_structures_mesh": -0.52, "parting_Al1–C2_Å": 4.51, "bonded": "Al to 2 Al and 2 Co; C to 1 Co (×3)"}}, "at_the_top": {"bonds_to_the_slab_Å": {"Al1–Co(s)": [2.14], "Al1–Al(s)": [3.06, 3.09], "C2–Co(s)": [2.08], "C5–Co(s)": [2.1], "C7–Co(s)": [2.08]}, "own_bonds_Å": {"C2–C5": 1.47, "C5–C7": 1.43, "Al1–I10": 2.48}, "bader_charge_e": 0.24, "bader_charges_e": {"Al1": 1.46, "C2": -0.2, "C5": -0.15, "C7": -0.23, "I10": -0.69}, "work_function_eV": {"clean": 5.0, "with_it": 4.53}, "d_band_centre_of_the_bonded_atoms_when_clean_eV": -0.72, "largest_move_of_a_slab_atom_Å": 0.24, "wavenumbers_cm-1": "37i 13 39 61 108 111 112 134 313 360 418 479 490 617 752 885 901 935 985 998 1157 1187 1343 1408 1429 2921 2954 2961 2997 3044", "structure_Å": "Al1 0.00 0.00 1.92; C2 1.84 2.90 1.97; H3 1.96 1.99 2.56; H4 0.97 3.46 2.36; C5 3.07 3.70 1.93; H6 3.98 3.19 2.25; C7 3.09 5.13 1.95; H8 2.17 5.63 2.29; H9 3.99 5.62 2.33; I10 0.09 0.15 4.40; Al(s) -0.92 2.16 -0.05; Al(s) 2.38 -0.17 -0.04; Co(s) -0.12 -0.20 -0.21; Co(s) 1.60 2.23 0.02; Co(s) 3.20 4.48 -0.01"}}, "run_times": ["a search for a fragment's poses with the learned potential PET-MAD (74 atoms): 827 s on 16 vCPUs (AMD EPYC).", "a search for a step's saddles with the learned potential PET-MAD (74 atoms): 976 s on 16 vCPUs (AMD EPYC).", "rev-vdW-DF2 search for a saddle and its ends in our DFT code, with the learned potential PET-MAD choosing the steps, 2 runs (74 atoms): 332 to 681 s each on 16 vCPUs (AMD EPYC, Intel Xeon).", "rev-vdW-DF2 relaxation of a slab in our DFT code (64 atoms): 17 s on 16 vCPUs (AMD EPYC).", "rev-vdW-DF2 single point on a slab in our DFT code, with a search for lower electronic states, 3 runs (64 to 74 atoms): 11 to 531 s each on 16 vCPUs (AMD EPYC).", "r²SCAN+rVV10 single point on a slab in our DFT code, with a search for lower electronic states, 2 runs (64 to 74 atoms): 62 to 160 s each on 16 vCPUs (AMD EPYC, Intel Xeon).", "optB88-vdW single point on a slab in our DFT code, with a search for lower electronic states, 2 runs (64 to 74 atoms): 23 to 29 s each on 16 vCPUs (AMD EPYC).", "RPBE single point on a slab in our DFT code, with a search for lower electronic states, 2 runs (64 to 74 atoms): 15 to 23 s each on 16 vCPUs (AMD EPYC).", "searches for saddles and their ends with a learned potential, and not DFT (74 atoms): 22 s on one shared H100.", "rev-vdW-DF2 force constants of an adsorbate by finite differences in our DFT code, 2 runs (74 atoms): 256 to 428 s each on 16 vCPUs (AMD EPYC)."]}